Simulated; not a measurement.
{"subject": "Diffusion of P in place of Si, with one Si vacancy, along the Σ3 (111)[1-10] symmetric tilt boundary of NiSi2 (fluorite)", "series": ["Vacancies, alone or with a guest, diffusing along the Σ3 (111)[1-10] symmetric tilt boundary of NiSi2 (fluorite), in which the moving element changes", "Diffusion of P in place of Si, with one Si vacancy, along grain boundaries of NiSi2 (fluorite), in which the boundary changes"], "method": "Plane-wave PAW r²SCAN, at a cutoff of 480 eV, with no spin–orbit coupling, zero-point energy, tunnelling or entropy. The periodic cell has 210 sites and one defect, 10.1 Å from its images. Its size is fixed, as are the atoms at its second boundary, 16.4 Å away. The perfect crystal's cell has 96 sites, and meshes that are about as dense. A learned potential proposed the defect's forms and the hops between them, some of several atoms at once, within about 4.5 Å of the boundary. An optimiser of ours then relaxed on r²SCAN's forces the forms that might be lowest, and the forms and saddles of the lowest routes, aiming at 0.03 eV/Å, on 4 k-points and with a Gaussian smearing of 0.25 eV. Those runs had no spin. Hops in which atoms pass from site to site in a ring round the cell, or that take an antisite about half its width from the rest of the defect, were left out. Each relaxed hop was traced from end to end, in steps that move no atom by more than about 1 Å, so a short one may have no points but its ends and its top. No frequencies were calculated. Each energy is a single point on 21 k-points, with a search for lower electronic states, extrapolated from a smearing of 0.15 eV. There the program solves a few k-points and interpolates to the rest, and the search's trials take a coarser mesh. The other methods are such single points on r²SCAN's deciding structures, on 21 k-points, scaled to their own volume of NiSi2: PBEsol (360 eV, lengths × 1.0007) and RPBE (360 eV, lengths × 1.0174). Lengths, charges and moments are r²SCAN's. A route is a chain of hops that carries P on without end, at least partly along the named direction, and its migration barrier is its highest point over that defect's lowest form. A guest and its vacancy or extra atom travel together, within about half the cell's width, so routes on which they part are left out. Of the host's atoms only Si was sent from site to site, so forms and routes with antisites weren't sought, though any that turned up count. They could raise or lower the barrier. Each migration barrier counts from the lowest state in its own cell, so where the boundary binds the mover it can have a higher one than the crystal and still carry more.", "known_errors": "In random cases without a gap, a second search, twice as hard and on another potential, changed the easiest direction's value by 0.03 eV on average (2% of the mean value), and by over 0.1 eV in 4 of 32, and the other direction's by 0.02 eV on average (1% of the mean value), and by over 0.1 eV in 3 of 32. In tests, mostly of metals' grain boundaries, a new search in a cell of about twice the area changed the easiest direction's value by 0.15 eV on average (8% of the mean value), and by over 0.1 eV in 7 of 12, and the other direction's by 0.13 eV on average (6% of the mean value), and by over 0.1 eV in 3 of 11. One ordered boundary or interface at 0 K isn't a real one, which is more disordered and has many routes. ", "lab_check": "Too few measurements could be compared to pass or fail our migration barriers in conducting compounds. The mean error of r²SCAN was 1.56 eV for 3 loosely measured activation energies of guests in films of TiN (205% of their size, with all of ours too high). Such measurements disagree widely, and a film may have open gaps between its grains.", "clean_boundary": {"method": "r²SCAN", "crystal": "fluorite", "sigma": 3, "disorientation_deg": 60.0, "energy_J_m2": 0.639, "excess_volume_A": 0.82, "work_of_separation_J_m2": 1.59, "roomiest_hole_radius_A": 2.51, "roomiest_hole_radius_in_the_bulk_A": 2.33, "repeat_in_coincidence_cells": 1, "found_by": "A search of 7,980 trials on interatomic potentials, ranked by the learned PET-MAD, varied the grains' slide, the boundary's number of atoms and its repeat, at the crystal's composition. r²SCAN relaxed the lowest candidates, and this is the lowest of those that ended soundly, or the simplest that ties with it."}, "in_the_perfect_crystal": [{"defect": "P in place of Si, with one Si vacancy", "searched": {"PET-MAD": {"starts": 97, "forms": 5, "paths": 5}, "r²SCAN": {"forms": 2, "paths": 2}}, "forms": [{"form": "A", "P": {"neighbours_A": {"Ni": [2.3, 2.3, 2.37, 2.37], "Si": [2.72, 2.72, 2.72, 2.72, 2.87]}, "next_atom_beyond_those_A": 3.66, "Voronoi_volume_A3": 15.6, "from_the_nearest_Si_site_A": 0.12, "Bader_charge_e": -0.34}, "emptiest_Si_site_before_it_was_emptied": {"neighbours_A": {"Ni": [2.33, 2.33, 2.33, 2.33], "Si": [2.69, 2.69, 2.69, 2.69, 2.69, 2.69]}, "next_atom_beyond_those_A": 3.81, "Voronoi_volume_A3": 14.0}, "nearest_atom_to_that_site_now_A": 2.42, "P_to_that_A": 2.57, "over_the_lowest_form_eV": {"r²SCAN": 0.0}}, {"form": "B", "P": {"neighbours_A": {"Ni": [2.28, 2.34, 2.34, 2.35], "Si": [2.72, 2.72, 2.73, 2.74, 2.74, 2.74]}, "next_atom_beyond_those_A": 3.78, "Voronoi_volume_A3": 14.3, "from_the_nearest_Si_site_A": 0.01, "Bader_charge_e": -0.34}, "emptiest_Si_site_before_it_was_emptied": {"neighbours_A": {"Ni": [2.33, 2.33, 2.33, 2.33], "Si": [2.69, 2.69, 2.69, 2.69, 2.69, 2.69]}, "next_atom_beyond_those_A": 3.81, "Voronoi_volume_A3": 14.0}, "nearest_atom_to_that_site_now_A": 2.43, "P_to_that_A": 3.8, "over_the_lowest_form_eV": {"r²SCAN": 0.25}}], "main_hops": [{"hop": 1, "between_forms": ["A", "A"], "atoms_that_move_A": [["P", 2.45]], "P_at_the_top": {"neighbours_A": {"Ni": [2.18, 2.18]}, "next_atom_beyond_those_A": 2.54, "Voronoi_volume_A3": 16.2, "Bader_charge_e": -0.46}, "top_over_its_two_ends_eV": {"r²SCAN": [1.11, 1.11]}, "top_over_the_lowest_form_eV": {"r²SCAN": 1.11}}, {"hop": 2, "between_forms": ["A", "B"], "atoms_that_move_A": [["Si", 2.5]], "Si_at_the_top": {"neighbours_A": {"Ni": [2.13, 2.14]}, "next_atom_beyond_those_A": 2.77, "Voronoi_volume_A3": 17.4, "Bader_charge_e": 0.65}, "top_over_its_two_ends_eV": {"r²SCAN": [1.47, 1.22]}, "top_over_the_lowest_form_eV": {"r²SCAN": 1.47}}], "lowest_route_in_any_direction": {"hops_in_a_repeat": 6, "repeat_A": 3.8, "highest_hop": 2, "migration_barrier_eV": {"r²SCAN": 1.47, "PBEsol": 1.32, "RPBE": 1.28}}}], "at_the_boundary": [{"defect": "P in place of Si, with one Si vacancy", "searched": {"PET-MAD": {"starts": 334, "forms": 109, "paths": 526}, "r²SCAN": {"forms": 15, "paths": 16, "further_tops_looked_at": 26}}, "forms": [{"form": "A", "P": {"height_A": 1.17, "neighbours_A": {"Ni": [2.3, 2.3, 2.31], "Si": [2.33, 2.7, 2.72, 2.73]}, "next_atom_beyond_those_A": 3.79, "Voronoi_volume_A3": 17.3, "from_the_nearest_Si_site_A": 0.04, "Bader_charge_e": -0.62}, "emptiest_Si_site_before_it_was_emptied": {"height_A": 4.31, "neighbours_A": {"Ni": [2.23, 2.34, 2.34, 2.34], "Si": [2.68, 2.68, 2.68, 2.75, 2.75, 2.75]}, "next_atom_beyond_those_A": 3.81, "Voronoi_volume_A3": 14.1}, "nearest_atom_to_that_site_now_A": 2.1, "P_to_that_A": 5.41, "over_the_lowest_form_eV": {"r²SCAN": 0.0}}, {"form": "B", "P": {"height_A": 1.21, "neighbours_A": {"Ni": [2.3, 2.31, 2.31], "Si": [2.35, 2.7, 2.7, 2.71]}, "next_atom_beyond_those_A": 3.78, "Voronoi_volume_A3": 17.2, "from_the_nearest_Si_site_A": 0.02, "Bader_charge_e": -0.6}, "emptiest_Si_site_before_it_was_emptied": {"height_A": 4.31, "neighbours_A": {"Ni": [2.23, 2.34, 2.34, 2.34], "Si": [2.68, 2.68, 2.68, 2.75, 2.75, 2.75]}, "next_atom_beyond_those_A": 3.81, "Voronoi_volume_A3": 14.1}, "nearest_atom_to_that_site_now_A": 2.25, "P_to_that_A": 3.81, "over_the_lowest_form_eV": {"r²SCAN": 0.05}}, {"form": "C", "P": {"height_A": 1.14, "neighbours_A": {"Ni": [2.32, 2.32, 2.32], "Si": [2.33, 2.7, 2.71, 2.73]}, "next_atom_beyond_those_A": 3.79, "Voronoi_volume_A3": 17.4, "from_the_nearest_Si_site_A": 0.06, "Bader_charge_e": -0.65}, "emptiest_Si_site_before_it_was_emptied": {"height_A": 1.2, "neighbours_A": {"Ni": [2.37, 2.37, 2.37], "Si": [2.4, 2.64, 2.64, 2.64]}, "next_atom_beyond_those_A": 3.81, "Voronoi_volume_A3": 17.7}, "nearest_atom_to_that_site_now_A": 2.32, "P_to_that_A": 3.82, "over_the_lowest_form_eV": {"r²SCAN": 0.75}}, {"form": "D", "P": {"height_A": 0.64, "neighbours_A": {"Ni": [2.25, 2.36], "Si": [2.26, 2.37, 2.51]}, "next_atom_beyond_those_A": 3.1, "Voronoi_volume_A3": 16.8, "from_the_nearest_Si_site_A": 1.26, "Bader_charge_e": -0.95}, "emptiest_Si_site_before_it_was_emptied": {"height_A": 1.2, "neighbours_A": {"Ni": [2.37, 2.37, 2.37], "Si": [2.4, 2.64, 2.64, 2.64]}, "next_atom_beyond_those_A": 3.81, "Voronoi_volume_A3": 17.7}, "nearest_atom_to_that_site_now_A": 2.05, "P_to_that_A": 3.36, "host_atoms_well_off_their_sites": 1, "over_the_lowest_form_eV": {"r²SCAN": 1.74}}], "main_hops": [{"hop": 1, "between_forms": ["one that isn't listed", "one that isn't listed"], "atoms_that_move_A": [["P", 2.21], ["Si", 1.98]], "P_at_the_top": {"height_A": 0.89, "neighbours_A": {"Ni": [2.23, 2.28], "Si": [2.27, 2.56]}, "next_atom_beyond_those_A": 2.97, "Voronoi_volume_A3": 17.5, "Bader_charge_e": -0.73}, "top_over_the_lowest_form_eV": {"r²SCAN": 2.08}}, {"hop": 2, "between_forms": ["D", "C"], "atoms_that_move_A": [["Si", 2.06], ["P", 1.24]], "P_at_the_top": {"height_A": 0.89, "neighbours_A": {"Ni": [2.23, 2.28], "Si": [2.27, 2.57]}, "next_atom_beyond_those_A": 2.97, "Voronoi_volume_A3": 17.5, "Bader_charge_e": -0.72}, "top_over_its_two_ends_eV": {"r²SCAN": [0.35, 1.34]}, "top_over_the_lowest_form_eV": {"r²SCAN": 2.08}}], "lowest_route_along_[1-10]": {"hops_in_a_repeat": 11, "repeat_A": {"[1-10]": 1.9, "[11-2]": 3.3}, "highest_hop": 2, "migration_barrier_eV": {"r²SCAN": 2.08, "PBEsol": 1.76, "RPBE": 1.58}}, "lowest_route_along_[11-2]": {"hops_in_a_repeat": 11, "repeat_A": {"[1-10]": 1.9, "[11-2]": 3.3}, "highest_hop": 2, "migration_barrier_eV": {"r²SCAN": 2.08, "PBEsol": 1.76, "RPBE": 1.58}}}], "result": {"in the perfect crystal": {"migration_barrier_eV": {"r²SCAN": 1.47, "PBEsol": 1.32, "RPBE": 1.28}}, "along [1-10]": {"migration_barrier_eV": {"r²SCAN": 2.08, "PBEsol": 1.76, "RPBE": 1.58}}, "along [11-2]": {"migration_barrier_eV": {"r²SCAN": 2.08, "PBEsol": 1.76, "RPBE": 1.58}}, "segregation_energy_eV_negative_if_bound": {"r²SCAN": 0.34, "PBEsol": 0.25, "RPBE": 0.1}, "easiest_top_over_the_lowest_state_in_the_perfect_crystal_eV": {"r²SCAN": 2.43, "PBEsol": 2.01, "RPBE": 1.67}, "easiest_direction_less_the_perfect_crystal_eV": {"r²SCAN": 0.61, "PBEsol": 0.44, "RPBE": 0.29}, "agreement": "The methods agree on the sign. In r²SCAN, PBEsol and RPBE the migration barrier is higher along the boundary. They span 0.32 eV, or 52% of the largest.", "with_the_segregation_energy_counted": {"about": "That difference plus the segregation energy is the change in the activation energy of the flux that this defect carries, while it's dilute and in equilibrium with the perfect crystal. A strongly bound one soon fills its sites, and then gains less. Another defect may carry more.", "easiest_direction_less_the_perfect_crystal_eV": {"r²SCAN": 0.95, "PBEsol": 0.69, "RPBE": 0.39}, "agreement": "The methods agree on the sign. In r²SCAN, PBEsol and RPBE that flux has a higher activation energy along the boundary. They span 0.56 eV, or 59% of the largest."}, "log10_rates": {"about": "The common logarithm of (kT/h) exp(−E/kT), per second, with that migration barrier as E. The prefactor is assumed, and entropies and correlation are left out, so it may be off by a few powers of ten. It's for a defect that is already there.", "at_100_C": {"easiest direction": {"r²SCAN": -15.2, "PBEsol": -10.9, "RPBE": -8.4, "spread": 6.8}, "perfect crystal": {"r²SCAN": -7.0, "PBEsol": -4.9, "RPBE": -4.4, "spread": 2.6}}, "at_400_C": {"easiest direction": {"r²SCAN": -2.4, "PBEsol": -0.0, "RPBE": 1.3, "spread": 3.7}, "perfect crystal": {"r²SCAN": 2.1, "PBEsol": 3.3, "RPBE": 3.6, "spread": 1.5}}}}, "structures": {"of": "P in place of Si, with one Si vacancy, at the boundary, relaxed in r²SCAN", "cell_A": [[9.5214, -3.2983, 0.0], [7.6171, 6.5966, 0.0], [0.0, 0.0, 32.7343]], "boundary_at_z_A": 16.37, "symbols": "Si Si Si Si Si Si Si Si Si Si Si Si Si Si Ni Ni Ni Ni Ni Ni Ni Ni Ni Ni Ni Ni Ni Ni Ni Ni Ni Ni Ni Ni Ni Ni Ni Ni Ni Ni Ni Ni Ni Ni Ni Ni Ni Ni Ni Ni Ni Ni Ni Ni Ni Ni Ni Ni Ni Ni Ni Ni Ni Ni Ni Ni Ni Ni Ni Ni Ni Ni Ni Ni Ni Ni Ni Ni Ni Ni Ni Ni Ni Ni Si Si Si Si Si Si Si Si Si Si Si Si Si Si Si Si Si Si Si Si Si Si Si Si Si Si Si Si Si Si Si Si Si Si Si Si Si Si Si Si Si Si Si Si Si Si Si Si Si Si Si Si Si Si Si Si Si Si Si Si Si Si Si Si Si Si Si Si Si Si Si Si Si Si Si Si Si Si Si Si Si Si Si Si Si Si Si Si Si Si Si Si Si Si Si Si Si Si Si Si Si Si Si Si Si Si Si Si Si Si Si Si Si Si Si Si Si Si Si Si Si Si Si Si P", "lowest_form_A": [[1.9, 0.0, 1.2], [1.9, 0.0, 31.53], [5.71, 0.0, 1.2], [5.71, 0.0, 31.53], [7.62, 3.3, 1.2], [7.62, 3.3, 31.53], [9.52, 0.0, 1.2], [9.52, 0.0, 31.53], [11.43, 3.3, 1.2], [11.43, 3.3, 31.53], [13.33, -0.0, 1.2], [13.33, -0.0, 31.53], [15.23, 3.3, 1.2], [15.23, 3.3, 31.53], [1.9, 2.2, 2.09], [3.81, 1.09, 5.12], [1.91, -0.0, 8.2], [1.9, 2.15, 11.27], [3.75, 1.04, 14.32], [3.8, 1.09, 18.41], [1.9, 2.19, 21.45], [1.9, -0.01, 24.52], [3.8, 1.1, 27.6], [1.9, 2.2, 30.64], [5.71, 2.2, 2.09], [7.61, 1.1, 5.12], [5.72, -0.01, 8.22], [5.7, 2.18, 11.3], [7.6, 1.09, 14.3], [7.62, 1.08, 18.4], [5.72, 2.19, 21.44], [5.71, -0.01, 24.53], [7.61, 1.1, 27.6], [5.71, 2.2, 30.64], [7.62, 5.5, 2.08], [9.52, 4.39, 5.13], [7.62, 3.28, 8.22], [7.62, 5.49, 11.25], [9.52, 4.47, 14.31], [9.52, 4.39, 18.4], [7.62, 5.49, 21.44], [7.62, 3.29, 24.52], [9.52, 4.39, 27.6], [7.62, 5.5, 30.64], [9.52, 2.2, 2.09], [11.43, 1.1, 5.13], [9.52, -0.0, 8.2], [9.49, 2.23, 11.31], [11.41, 1.11, 14.16], [11.42, 1.09, 18.4], [9.52, 2.19, 21.44], [9.52, -0.0, 24.52], [11.42, 1.1, 27.6], [9.52, 2.2, 30.64], [11.42, 5.5, 2.09], [13.33, 4.4, 5.12], [11.42, 3.3, 8.19], [11.43, 5.49, 11.26], [13.36, 4.39, 14.28], [13.33, 4.38, 18.41], [11.43, 5.49, 21.45], [11.42, 3.29, 24.52], [13.33, 4.39, 27.6], [11.43, 5.5, 30.64], [13.33, 2.2, 2.09], [15.24, 1.1, 5.12], [13.34, -0.01, 8.19], [13.37, 2.21, 11.28], [15.24, 1.06, 14.28], [15.23, 1.08, 18.4], [13.33, 2.19, 21.44], [13.33, -0.01, 24.52], [15.23, 1.1, 27.6], [13.33, 2.2, 30.64], [15.23, 5.5, 2.09], [17.14, 4.39, 5.12], [15.23, 3.3, 8.2], [15.24, 5.49, 11.29], [17.18, 4.34, 14.32], [17.14, 4.38, 18.4], [15.23, 5.49, 21.44], [15.23, 3.29, 24.52], [17.14, 4.39, 27.6], [15.23, 5.5, 30.64], [3.81, 1.1, 2.67], [1.9, 2.2, 4.32], [1.9, -0.0, 5.85], [3.81, 1.09, 7.44], [1.91, 2.22, 8.99], [1.91, -0.01, 10.54], [3.79, 1.09, 12.07], [1.9, 2.2, 13.63], [1.9, -0.0, 17.53], [1.9, 2.19, 18.99], [3.81, 1.09, 20.64], [1.9, -0.01, 22.17], [1.9, 2.19, 23.76], [3.81, 1.09, 25.3], [1.9, -0.0, 26.88], [1.9, 2.19, 28.41], [3.81, 1.1, 30.07], [7.62, 1.1, 2.67], [5.71, 2.2, 4.32], [5.72, -0.0, 5.86], [7.62, 1.09, 7.44], [5.7, 2.2, 9.0], [5.72, -0.01, 10.56], [7.63, 1.1, 12.07], [5.68, 2.15, 13.74], [5.7, -0.02, 15.16], [5.71, -0.01, 17.54], [5.71, 2.18, 18.99], [7.62, 1.09, 20.64], [5.72, -0.01, 22.17], [5.71, 2.19, 23.76], [7.62, 1.09, 25.3], [5.71, -0.0, 26.88], [5.71, 2.19, 28.41], [7.62, 1.1, 30.06], [9.52, 4.4, 2.67], [7.62, 5.5, 4.32], [7.61, 3.29, 5.86], [9.52, 4.39, 7.44], [7.62, 5.49, 8.96], [7.6, 3.28, 10.56], [9.53, 4.41, 12.06], [7.58, 5.46, 13.64], [7.62, 3.29, 15.14], [7.62, 3.29, 17.53], [7.61, 5.48, 18.99], [9.52, 4.39, 20.63], [7.62, 3.29, 22.17], [7.62, 5.49, 23.75], [9.52, 4.39, 25.29], [7.61, 3.29, 26.88], [7.61, 5.49, 28.41], [9.52, 4.4, 30.07], [11.42, 1.1, 2.67], [9.52, 2.19, 4.32], [9.52, -0.0, 5.85], [11.43, 1.09, 7.44], [9.54, 2.18, 9.01], [9.56, 0.03, 10.6], [9.5, 2.24, 13.71], [9.54, -0.0, 15.1], [9.53, -0.01, 17.5], [9.52, 2.19, 18.98], [11.43, 1.09, 20.64], [9.52, -0.01, 22.17], [9.52, 2.19, 23.75], [11.42, 1.09, 25.3], [9.52, -0.0, 26.88], [9.52, 2.19, 28.41], [11.43, 1.1, 30.06], [13.33, 4.4, 2.67], [11.42, 5.49, 4.32], [11.42, 3.3, 5.85], [13.33, 4.39, 7.44], [11.43, 5.47, 8.97], [11.43, 3.24, 10.59], [13.33, 4.38, 12.05], [11.46, 5.47, 13.66], [11.43, 3.29, 15.09], [11.42, 3.28, 17.51], [11.43, 5.48, 18.99], [13.33, 4.39, 20.64], [11.43, 3.29, 22.17], [11.43, 5.49, 23.76], [13.33, 4.39, 25.3], [11.42, 3.29, 26.88], [11.42, 5.49, 28.41], [13.33, 4.4, 30.07], [15.24, 1.1, 2.67], [13.33, 2.19, 4.32], [13.33, -0.0, 5.85], [15.23, 1.09, 7.44], [13.31, 2.18, 8.99], [13.29, 0.01, 10.59], [15.23, 1.09, 12.04], [13.35, 2.19, 13.68], [13.3, -0.0, 15.09], [13.31, -0.01, 17.5], [13.33, 2.18, 18.99], [15.24, 1.09, 20.64], [13.33, -0.01, 22.17], [13.33, 2.19, 23.75], [15.23, 1.09, 25.3], [13.33, -0.0, 26.88], [13.33, 2.19, 28.41], [15.23, 1.1, 30.07], [17.14, 4.4, 2.67], [15.23, 5.5, 4.32], [15.23, 3.3, 5.85], [17.14, 4.4, 7.44], [15.26, 5.5, 8.99], [15.24, 3.3, 10.55], [17.15, 4.39, 12.07], [15.27, 5.48, 13.74], [15.23, 3.26, 15.14], [15.23, 3.28, 17.53], [15.23, 5.48, 18.98], [17.14, 4.39, 20.64], [15.24, 3.29, 22.17], [15.23, 5.49, 23.76], [17.14, 4.39, 25.29], [15.23, 3.29, 26.88], [15.23, 5.49, 28.41], [17.14, 4.4, 30.07], [1.89, 0.0, 15.2]], "top_of_the_easiest_route_A": [[1.9, 0.0, 1.2], [1.9, 0.0, 31.53], [5.71, 0.0, 1.2], [5.71, 0.0, 31.53], [7.62, 3.3, 1.2], [7.62, 3.3, 31.53], [9.52, 0.0, 1.2], [9.52, 0.0, 31.53], [11.43, 3.3, 1.2], [11.43, 3.3, 31.53], [13.33, 0.0, 1.2], [13.33, 0.0, 31.53], [15.23, 3.3, 1.2], [15.23, 3.3, 31.53], [1.9, 2.2, 2.08], [3.8, 1.08, 5.12], [1.88, -0.02, 8.17], [1.88, 2.16, 11.27], [3.79, 1.04, 14.33], [3.84, 1.14, 18.47], [1.92, 2.23, 21.49], [1.92, 0.02, 24.56], [3.82, 1.1, 27.62], [1.9, 2.2, 30.65], [5.71, 2.2, 2.08], [7.61, 1.09, 5.11], [5.71, -0.03, 8.19], [5.66, 2.16, 11.29], [7.57, 1.08, 14.34], [7.65, 1.14, 18.43], [5.73, 2.21, 21.43], [5.75, 0.01, 24.54], [7.63, 1.11, 27.62], [5.71, 2.2, 30.65], [7.62, 5.5, 2.08], [9.51, 4.38, 5.12], [7.6, 3.27, 8.2], [7.59, 5.46, 11.27], [9.5, 4.38, 14.31], [9.58, 4.5, 18.36], [7.66, 5.51, 21.47], [7.64, 3.3, 24.53], [9.53, 4.4, 27.62], [7.62, 5.5, 30.65], [9.52, 2.2, 2.08], [11.42, 1.08, 5.11], [9.5, -0.03, 8.19], [9.47, 2.15, 11.31], [11.4, 1.1, 14.31], [11.45, 1.17, 18.42], [9.55, 2.23, 21.44], [9.54, 0.02, 24.54], [11.44, 1.1, 27.62], [9.52, 2.2, 30.65], [11.42, 5.5, 2.09], [13.31, 4.38, 5.12], [11.4, 3.25, 8.19], [11.4, 5.46, 11.18], [13.27, 4.41, 14.32], [13.38, 4.42, 18.48], [11.46, 5.51, 21.52], [11.45, 3.3, 24.55], [13.34, 4.4, 27.61], [11.43, 5.5, 30.65], [13.33, 2.2, 2.08], [15.22, 1.08, 5.12], [13.31, -0.02, 8.2], [13.3, 2.17, 11.3], [15.19, 1.08, 14.3], [15.27, 1.12, 18.43], [13.36, 2.2, 21.47], [13.35, 0.01, 24.55], [15.25, 1.11, 27.62], [13.33, 2.2, 30.65], [15.23, 5.5, 2.08], [17.12, 4.38, 5.11], [15.21, 3.27, 8.2], [15.23, 5.45, 11.29], [17.1, 4.39, 14.33], [17.17, 4.44, 18.4], [15.29, 5.5, 21.43], [15.26, 3.31, 24.54], [17.14, 4.41, 27.62], [15.23, 5.5, 30.65], [3.81, 1.1, 2.66], [1.89, 2.18, 4.31], [1.89, -0.01, 5.83], [3.79, 1.08, 7.42], [1.88, 2.17, 8.96], [1.87, -0.03, 10.52], [3.76, 1.04, 12.08], [1.88, 2.17, 13.73], [2.54, -1.4, 16.29], [1.93, 2.25, 19.04], [3.8, 1.11, 20.69], [1.93, 0.02, 22.22], [1.92, 2.22, 23.79], [3.83, 1.11, 25.31], [1.91, 0.01, 26.9], [1.92, 2.2, 28.42], [3.81, 1.1, 30.08], [7.61, 1.1, 2.66], [5.7, 2.18, 4.31], [5.71, -0.02, 5.84], [7.6, 1.08, 7.42], [5.69, 2.17, 8.97], [5.7, -0.04, 10.53], [7.55, 1.04, 12.1], [5.67, 2.18, 13.72], [5.74, 0.02, 17.66], [5.75, 2.24, 19.0], [7.65, 1.12, 20.66], [5.76, 0.02, 22.19], [5.73, 2.21, 23.76], [7.64, 1.11, 25.32], [5.73, 0.01, 26.89], [5.72, 2.21, 28.42], [7.62, 1.1, 30.08], [9.52, 4.4, 2.66], [7.6, 5.48, 4.32], [7.6, 3.28, 5.84], [9.5, 4.37, 7.42], [7.6, 5.47, 8.96], [7.57, 3.26, 10.55], [9.49, 4.37, 12.05], [7.58, 5.48, 13.72], [7.58, 3.3, 15.16], [7.65, 3.35, 17.55], [7.64, 5.54, 19.02], [9.56, 4.44, 20.63], [7.64, 3.31, 22.18], [7.64, 5.51, 23.78], [9.54, 4.41, 25.31], [7.63, 3.3, 26.89], [7.62, 5.51, 28.42], [9.52, 4.4, 30.08], [11.42, 1.1, 2.66], [9.51, 2.19, 4.31], [9.51, -0.02, 5.84], [11.41, 1.07, 7.42], [9.49, 2.16, 8.98], [9.5, -0.04, 10.54], [11.39, 1.06, 12.08], [9.48, 2.16, 13.73], [9.49, -0.01, 15.17], [9.56, 0.04, 17.56], [9.55, 2.27, 19.01], [11.45, 1.11, 20.66], [9.55, 0.03, 22.19], [9.54, 2.22, 23.76], [11.45, 1.11, 25.32], [9.53, 0.01, 26.9], [9.53, 2.21, 28.42], [11.43, 1.1, 30.08], [13.33, 4.4, 2.66], [11.41, 5.48, 4.32], [11.41, 3.28, 5.84], [13.31, 4.37, 7.43], [11.4, 5.47, 8.91], [11.38, 3.24, 10.54], [13.3, 4.39, 12.07], [11.36, 5.46, 13.53], [11.43, 3.25, 15.15], [11.52, 3.34, 17.58], [11.48, 5.54, 19.13], [13.35, 4.41, 20.7], [11.46, 3.31, 22.21], [11.44, 5.51, 23.8], [13.35, 4.41, 25.31], [11.44, 3.3, 26.9], [11.43, 5.5, 28.42], [13.33, 4.4, 30.07], [15.23, 1.1, 2.66], [13.32, 2.18, 4.31], [13.32, -0.01, 5.84], [15.22, 1.07, 7.43], [13.31, 2.17, 8.97], [13.3, -0.02, 10.54], [15.22, 1.06, 12.07], [13.31, 2.19, 13.72], [13.29, -0.04, 15.17], [13.35, 0.03, 17.57], [13.38, 2.21, 19.04], [15.28, 1.12, 20.66], [13.36, 0.01, 22.2], [13.35, 2.2, 23.78], [15.26, 1.11, 25.31], [13.34, 0.01, 26.9], [13.34, 2.2, 28.42], [15.24, 1.1, 30.07], [17.13, 4.4, 2.66], [15.22, 5.48, 4.31], [15.22, 3.28, 5.84], [17.11, 4.37, 7.42], [15.22, 5.47, 8.97], [15.21, 3.26, 10.54], [17.14, 4.35, 12.1], [15.2, 5.48, 13.73], [15.2, 3.28, 15.16], [15.26, 3.32, 17.56], [15.29, 5.53, 18.99], [17.2, 4.4, 20.64], [15.27, 3.31, 22.19], [15.26, 5.51, 23.76], [17.15, 4.42, 25.31], [15.25, 3.31, 26.89], [15.24, 5.5, 28.42], [17.14, 4.4, 30.08], [5.17, -0.28, 15.48]]}, "run_times": ["search for forms and paths on the learned potential PET-MAD (209 atoms): 16,299 s on 16 vCPUs (AMD EPYC).", "r²SCAN relaxations of forms, paths and saddles in the DFT code, 17 runs (209 atoms): 16 to 135 s each on one H100.", "force constants on the learned potential PET-MAD, from which DFT's optimiser starts, 12 runs (209 atoms): 79 to 381 s each on 8 vCPUs (AMD EPYC, Intel Xeon).", "search for forms and paths on the learned potential PET-MAD, 17 runs (95 to 209 atoms): 4 to 1,139 s each on 8 vCPUs (AMD EPYC, Intel Xeon).", "r²SCAN single point, with a search for lower electronic states, in the DFT code, 6 runs (209 atoms): 59 to 66 s each on one H100.", "PBEsol stresses of the perfect crystal, for its lattice, in the DFT code (3 atoms): 6 s on 16 vCPUs (AMD EPYC).", "PBEsol single point, with a search for lower electronic states, in the DFT code, 4 runs (209 atoms): 27 to 35 s each on one H100.", "RPBE stresses of the perfect crystal, for its lattice, in the DFT code (3 atoms): 6 s on 16 vCPUs (AMD EPYC).", "RPBE single point, with a search for lower electronic states, in the DFT code, 4 runs (209 atoms): 26 to 32 s each on one H100.", "r²SCAN single point, with a search for lower electronic states, in the DFT code (210 atoms): 57 s on one H200.", "PBEsol single point, with a search for lower electronic states, in the DFT code (210 atoms): 40 s on one H200.", "RPBE single point, with a search for lower electronic states, in the DFT code (210 atoms): 25 s on one H200.", "r²SCAN relaxations of forms, paths and saddles in the DFT code, 3 runs (95 atoms): 223 to 348 s each on 8 vCPUs (AMD EPYC 9755).", "r²SCAN single point, with a search for lower electronic states, in the DFT code, 5 runs (95 to 96 atoms): 428 to 568 s each on 8 vCPUs (AMD EPYC, AMD EPYC 9755, Intel Xeon).", "PBEsol single point, with a search for lower electronic states, in the DFT code, 3 runs (95 to 96 atoms): 183 to 217 s each on 8 vCPUs (AMD EPYC, AMD EPYC 9755).", "RPBE single point, with a search for lower electronic states, in the DFT code, 3 runs (95 to 96 atoms): 196 to 212 s each on 8 vCPUs (AMD EPYC, AMD EPYC 9755, Intel Xeon 6975P-C)."]}